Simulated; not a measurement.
{"formula": "K4AgU3S8", "space_group": "R-3m", "property": "Bader charges", "method": {"name": "r²SCAN+rVV10, with Bader's analysis of the density", "program": "our DFT code", "known_error": "In our tests on over 100 crystals, our DFT code's and VASP's mean charges of an element differed by 0.01 e in the median, and by about 0.3 e at most, in perchlorates, where our DFT code's match a calculation with all the electrons."}, "notes": ["Sites are numbered by element in the order of the structure's list, and are given only where an element's atoms differ by 0.05 e or more.", "A Bader charge is not an oxidation state: in a salt it's usually smaller, and in an alloy it also counts how the atoms share the space.", "Our own script averages the atoms' charges, and gives any maximum of the density on a bond between two like atoms of a non-metal or metalloid to those atoms.", "Electrons between the atoms, as in an electride, count as an atom's unless the density has a maximum there.", "The values leave out spin–orbit coupling.", "The remaining notes are on the crystal's structure and ground state.", "A partly filled 5f shell has several states in r²SCAN, and a calculation can end in one that is up to 0.1 eV per atom above the lowest, with another gap and another ranking of the magnetic orders.", "The ground state's moments on uranium are the spins alone, without the orbital moments that spin–orbit coupling brings. The real moments on uranium, and their order, may be quite different, or they may vanish.", "r²SCAN puts the filled 5f levels of uranium too high and the empty ones too low, which can close a gap, and then makes its magnetic order unreliable.", "r²SCAN+rVV10 can give a metal moments that are too large, or that the real one lacks, and can choose the wrong order."], "caution": "The crystal's structure or ground state is in some doubt; see the notes after the results.", "structure": {"cell": {"a": 8.124, "c": 21.749}, "sites": [["K", "3a", 0, 0, 0], ["K", "9e", 0.5, 0, 0], ["Ag", "3b", 0, 0, 0.5], ["U", "9d", 0.5, 0, 0.5], ["S", "6c", 0, 0, 0.2355], ["S", "18h", 0.16, 0.84, 0.0984]], "relaxed_in": "r²SCAN+rVV10", "starting_structure": "a calculated one from the Alexandria database"}, "values": {"mean_charges_e": {"K": 0.8, "Ag": 0.49, "U": 2.05, "S": -1.23}, "charges_of_unlike_sites_e": {"S1": -1.28, "S2": -1.21}, "mean_basin_volumes_Å3": {"K": 20.8, "Ag": 20.4, "U": 20.3, "S": 31.2}}, "ground_state": {"method": "r²SCAN+rVV10", "program": "our DFT code", "energy_above_hull_meV_per_atom": 44, "magnetic_order": "ferromagnetic", "kind_of_order_is_decided_in_this_method": false}, "notes_on_the_results": {"notes": ["The remaining notes are on the crystal's structure and ground state.", "The magnetic order is undecided, since the lowest states are too close to rank with confidence."]}, "run_times": {"this_property": ["Our DFT code, r²SCAN+rVV10 single point with Bader charges (16 atoms, 8×8×8 k-mesh, spin-polarised): 2.6 min on 16 vCPUs (Intel Xeon)."]}}